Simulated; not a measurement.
{"title": "A matched pair for the selective deposition of Ru: Ru(tmm)(CO)₃, with benzotriazole as the inhibitor, on Cu(111) and on SiOCH", "precursor": "Ru(tmm)(CO)₃ [tricarbonyl(trimethylenemethane)ruthenium]", "inhibitor": "benzotriazole", "co-reactant": "H₂ [hydrogen]", "series": ["Selective deposition: Ru(tmm)(CO)₃ [tricarbonyl(trimethylenemethane)ruthenium], after each inhibitor, on two surfaces. The first is bare Cu(111), and the second is methylated amorphous SiO₂ (a model of SiOCH), with 2.8 Si–CH₃ and 1.4 OH per nm²"], "method": "Plane-wave PAW DFT, on periodic slabs. Learned potentials quenched any glass and proposed the poses and paths, and r²SCAN+rVV10 refined the lowest, so it gives the structures, bond lengths and charges. The other functionals' energies are single points on those structures, with hybrids only where the slab has a gap. A lower pose or path may exist, and only a few sorts of first reaction were searched. On a layer those were up to three sorts at what is left of the surface, and one attack on the inhibitor.", "known_errors": "Such calculations failed our test of whether they predict a measured selectivity. A kinetic rule, which we fixed beforehand, turned their energies into a call of growth on one surface, on the other, or with no selectivity. It was right for 22 of 50 published cases (44%), where always saying “no selectivity” is right for 25. Of the 25 selective cases it got 6 and had 3 backwards, and it called 9 of the other 25 selective. Where all the functionals agreed it was right for 19 of 38. On 24 further cases it got 11, as does that same guess. This tests the slabs, the energies and that rule together, and says nothing of any one energy's accuracy. The simpler comparisons of rates that are given here weren't tested themselves, and neither they nor the methods' agreement should be read as a forecast of whether or where a film grows. Each surface is one small, ideal patch, which is taken to stay as it is. A rate is that of the most reactive site that was found, however scarce, so a face with few such sites can seem as reactive as one with many. Steps, grain boundaries, dirt, later reactions, the precursor's decomposition in the gas and the growth of nuclei are left out, so a ratio of first steps' rates isn't a film's selectivity. This method's transition states missed our check against measurements: r²SCAN+rVV10 put 18 of 19, mostly of small molecules on silicon and metals, lower against the gas than experiments do, and was off by 0.38 eV on average (76% of their mean size, or 3.7 decades in a rate at 250 °C), and rev-vdW-DF2 by 0.30 eV (59%). A second check judged r²SCAN+rVV10's mean errors by pass marks that we fixed beforehand. Its measurements are mostly of small molecules, and its desorptions mostly of weakly bound ones, near 200 K. The 55 free-energy barriers to desorption from metals were 22% off, mostly too high, which passes, but is no better than guessing one value for all (rev-vdW-DF2 was 30% off, mostly too low, and misses). Without Au and Ag r²SCAN+rVV10's error is 32%, which would miss. The 31 on bare oxides and graphite were 18% off, which passes (rev-vdW-DF2 was 29% off, and misses). The 20 prefactors of desorption were 1.5 decades off, mostly too high, which only just passes, but is no better than guessing one value for all. The 16 free-energy barriers to a first reaction on metals were 26% off, mostly too low, which misses (rev-vdW-DF2 was 26% off, mostly too low, and misses). The 14 free-energy barriers to a layer's decomposition on metals were 51% off, mostly too high, which misses, and is no better than guessing one value for all (rev-vdW-DF2 was 50% off, and misses). The worst was four times too high, in a perfect layer that left its fragments no free site, and 3 more layers gave no value. The 10 chances that a precursor reacts at a collision were 4.2 decades off, too high in 8, which misses, and is no better than guessing one value for all (rev-vdW-DF2 was 4.0 decades off, too high in 8, and misses). About half of those references are our estimates from the dose that saturates a face, whereas the calculation is for its best site. The 12 chances that H₂ or CH₄ reacts at a collision with a metal were 1.6 decades off, too high in 12, which passes (rev-vdW-DF2 was 1.0 decades off, too high in 10, and passes). The 43 full layers' densities were 27% off, which misses. On metals the outcome was right for 42 of 43 molecules that react on heating, and 18 of 27 that leave whole, which misses. Another 5 of its slowest cases hadn't ended. No rate was checked for a precursor of Mo, Ru or Hf, on a native oxide, or for any precursor on a layer. The SiOCH slab may not be in its lowest form. ", "definitions": "Energies are electronic ones, in eV, with no zero-point term. A binding energy, a top and a reaction energy count from the surface and the molecule apart, and are negative where they lie lower. A reaction's top is its highest saddle, or what stands in for one, and its products may lie higher still. Its barrier is that top above the whole molecule's bound state, as it's given. No barrier was searched between that state and the gas or a path's start, so the desorption barrier is taken as the binding's size. A reaction's values are those of the site where its path was followed, and its product may lie lower at another. A table of the fastest reaction's rates takes each method's own fastest at each temperature. But on a layer each reaction's way in from the gas was followed too, and gives the top where it's the harder step. A layer's loss counts from the intact layer, with any co-reactant apart. It's that of one of the better-held molecules, so a weaker one may go sooner, and the last ones later. A method that has no value for it is given r²SCAN+rVV10's in the fates. Those and the uptakes are a freshly dosed layer's, before any co-reactant. A star marks what is bound to the surface, and ·H a molecule or ligand that has taken up a hydrogen.", "rates": {"about": "Rates are by transition-state theory, from each named method's energies on r²SCAN+rVV10's structures, with a value for each temperature. The spread is the range of the methods' logarithms. rev-vdW-DF2 and optB88-vdW are close kin, so their agreement shows little. Gases are ideal, with their translation, rigid rotation, symmetry number and spin. Calculated vibrations are r²SCAN+rVV10's harmonic ones, of the whole molecule and of the surface's light atoms that it engages. A small imaginary one counts as real, and any under 50 cm⁻¹ is raised to that. Estimated vibrations come from a rule of ours, which turns a gas's rigid motions into soft vibrations and is fitted to calculated ones, so their prefactors are only typical ones. On 919 calculated states, most of them outside that fit, it misses the free energy's thermal part by 12% on average (about 13-fold in a rate at 280 °C), and by far more with bulky ligands, so it's shifted to match a like calculated state where there is one. For a bulky precursor that is bonded or reacting on an insulator's layer, that shift instead comes from fits of ours to how tightly its structure is held, made on about 4,000 calculated states. With each face left out in turn, they miss those states' thermal part by 5% on average (about threefold in a rate at 250 °C). They're less sure in the most crowded states, and at a top that is no saddle. On a conductor's layer the same fits are used, and are less sure, since they were made on insulators. They're corrected there by half of their mean miss on the clean face, for that precursor or else for others. Every site is taken to cover 0.2 nm², to match the calculated one, to ignore its neighbours and to trap each molecule that strikes it while it's empty. Desorption follows from that by detailed balance. “At once” marks a constant over kT/h, about 10¹³ s⁻¹, where this theory fails and no spread is given. A reaction's rate is how fast an unreacted site is converted for good, if that were its only reaction. A product can fall back until its by-product leaves, or until a further step uses it up, which is assumed to take a second. Only the time that a site spends unreacted is counted, unless a reaction's note says otherwise, so a rate can exceed that step's. A layer's group that leaves as a molecule counts as lost only once it's in the gas. An H atom that splits off an arriving molecule on a metal is assumed not to return. The rate includes the wait for a molecule, so it can't exceed the collisions, and methods that all reach that limit may still differ on the barrier. Tunnelling, other conformers and a weakly bound molecule's free gliding are left out, so the spread isn't the whole error. These are single steps on an ideal face, and not rates of growth.", "celsius": [150, 250, 350], "pressures_Pa": {"precursor": 10, "inhibitor": 100, "co-reactant": 100}}, "surfaces": {"Cu(111)": {"is": "bare Cu(111)", "work_function_eV": {"r²SCAN+rVV10": 4.93}}, "SiOCH": {"is": "methylated amorphous SiO₂ (a model of SiOCH), with 2.8 Si–CH₃ and 1.4 OH per nm²", "note": "This is one patch of 1.5 nm² of one glass, whose sites differ from each other and from other patches'. It has strained small rings, and hollows about 5 Å deep. Its methyls are all on top, where a real low-k film also has them inside, and often pores.", "slab's_band_edges_from_the_vacuum_eV": {"r²SCAN+rVV10": {"highest_filled": -7.73, "lowest_empty": -1.43}, "HSE06-D3(BJ)": {"highest_filled": -8.57, "lowest_empty": -1.24}}}}, "precursor_on_the_clean_surfaces": {"Cu(111)": {"cell": "0.88 nm², 64 atoms before the gas, 4×4 k-points and 540 eV", "doubts": ["Some of these results are doubtful; see the notes after them."], "whole_molecule": {"held_by": "3 bonds between its C and the face's Cu and 3 bonds between its Ru and the face's Cu", "shortest_distances_Å": {"its C to the face's Cu": 1.97, "its Ru to the face's Cu": 2.8}, "its_most_stretched_bond": "Ru–C, by 7%", "bader_charge_of_the_bound_molecule_e": -0.49, "binding_energy_eV": {"r²SCAN+rVV10": -0.74, "rev-vdW-DF2": -0.19, "optB88-vdW": -0.2, "spread": "0.55 eV (74%)"}, "vibrations": "calculated", "desorption": {"log10_prefactor_per_second_at_250_C": 18.4, "log10_rate_constant_per_second": {"r²SCAN+rVV10": [10.4, 11.9, 12.9], "rev-vdW-DF2": ["at once", "at once", "at once"], "optB88-vdW": ["at once", "at once", "at once"]}}}, "fastest_reaction_by_r²SCAN+rVV10_at_250_C": {"equation": "Ru(tmm)(CO)₃ → Ru(tmm)(CO)₂* + CO*", "doubts": ["Its top is the highest structure on the lowest way through all that DFT's search calculated, and may be no true saddle.", "Some of these results are doubtful; see the notes after them."], "sort": "scission of its Ru–CO bond", "lengths_at_its_top_Å": {"Ru–C, parting": 2.1}, "bader_charge_of_the_gas's_atoms_at_its_end_e": -0.65, "reaction_energy_eV": {"r²SCAN+rVV10": -1.67, "rev-vdW-DF2": -1.08, "optB88-vdW": -1.12, "spread": "0.59 eV (35%)"}, "vibrations": "calculated", "log10_prefactor_per_second_at_250_C": 13.4, "notes_on_the_results": {"doubts": ["An approximate top stands in for its transition state, so its rate is rough. By r²SCAN+rVV10 at 250 °C its product mostly falls back, so its rate rests on the assumed further step, and would be higher if that is quicker, as when its parts move apart on the metal or one of them desorbs."]}}, "other_reactions": [{"equation": "Ru(tmm)(CO)₃ → Ru(CO)₃* + tmm*", "doubts": ["Some of these results are doubtful; see the notes after them."], "r²SCAN+rVV10": {"reaction_energy_eV": -1.66}, "notes_on_the_results": {"doubts": ["At 250 °C its product mostly falls back.", "One of its bonds parts where no saddle was located, so its saddle is that of another stage.", "Its saddle is very loose, or another motion's.", "On its path the molecule comes near its periodic image, so the values include that contact."]}}, {"equation": "Ru(tmm)(CO)₃ → C₇H₅O₃Ru* + H*, by C–H scission", "r²SCAN+rVV10": {"reaction_energy_eV": -0.54}}], "notes_on_the_results": {"doubts": ["The lowest pose, at -1.38 eV in r²SCAN+rVV10, has one of the molecule's own bonds open. It isn't taken as the bound molecule, as a reaction's path opens such a bond on its way. That can be easy, and a molecule that settles in that pose is held more firmly, and may face higher barriers, than is given."]}}, "SiOCH": {"cell": "1.45 nm², 109 atoms before the gas, 1×1 k-points and 540 eV", "whole_molecule": {"held_by": "1 hydrogen bond between its O and the face's H", "shortest_distances_Å": {"its O to the face's H": 2.1}, "bader_charge_of_the_bound_molecule_e": 0.0, "binding_energy_eV": {"r²SCAN+rVV10": -0.62, "rev-vdW-DF2": -0.55, "optB88-vdW": -0.78, "HSE06-D3(BJ)": -0.7, "ωB97M-V": -0.64, "spread": "0.23 eV (37%)"}, "vibrations": "calculated", "desorption": {"log10_prefactor_per_second_at_250_C": 17.4, "log10_rate_constant_per_second": {"r²SCAN+rVV10": [11.4, 12.6, "at once"], "rev-vdW-DF2": [12.3, "at once", "at once"], "optB88-vdW": [9.5, 11.0, 12.0], "HSE06-D3(BJ)": [10.5, 11.8, 12.7], "ωB97M-V": [11.2, 12.4, "at once"], "spread": [2.8, null, null]}}}, "fastest_reaction_by_r²SCAN+rVV10_at_250_C": {"equation": "O–H* + Ru(tmm)(CO)₃ → O–Ru(CO)₃(tmm·H)*", "doubts": ["Some of these results are doubtful; see the notes after them."], "sort": "addition of the face's O–H to its tmm ligand and its Ru", "lengths_at_its_top_Å": {"O–H, parting": 0.99, "H–C, forming": 1.87, "Ru–O, forming": 2.7}, "bader_charge_of_the_gas's_atoms_at_its_end_e": 0.73, "reaction_energy_eV": {"r²SCAN+rVV10": -0.94, "rev-vdW-DF2": -0.77, "optB88-vdW": -1.09, "HSE06-D3(BJ)": -0.95, "ωB97M-V": -1.05, "spread": "0.32 eV (34%)"}, "vibrations": "calculated", "log10_prefactor_per_second_at_250_C": 13.0, "notes_on_the_results": {"doubts": ["By r²SCAN+rVV10 at 250 °C its product mostly falls back, so its rate rests on the assumed further step, and would be higher if that is quicker.", "Its saddle is very loose, or another motion's.", "Its reaction energy is that of a lower form of the product, to which no way was calculated."]}}, "other_reactions": [{"equation": "Ru(tmm)(CO)₃ → Ru(tmm)(CO)₂* + CO", "r²SCAN+rVV10": {"reaction_energy_with_the_by_product_in_the_gas_eV": 1.17}}]}}, "inhibitor_on_the_clean_surfaces": {"Cu(111)": {"cell": "0.88 nm², 64 atoms before the gas, 4×4 k-points and 510 eV", "whole_molecule": {"held_by": "2 bonds between its N and the face's Cu", "shortest_distances_Å": {"its N to the face's Cu": 2.09}, "bader_charge_of_the_bound_molecule_e": -0.05, "binding_energy_eV": {"r²SCAN+rVV10": -1.11, "rev-vdW-DF2": -0.79, "optB88-vdW": -0.88, "spread": "0.32 eV (29%)"}, "vibrations": "calculated", "desorption": {"log10_prefactor_per_second_at_250_C": 17.4, "log10_rate_constant_per_second": {"r²SCAN+rVV10": [5.4, 7.7, 9.2], "rev-vdW-DF2": [9.1, 10.7, 11.8], "optB88-vdW": [8.2, 10.0, 11.1], "spread": [3.7, 3.0, 2.6]}}}, "fastest_reaction_by_r²SCAN+rVV10_at_250_C": {"equation": "benzotriazole → C₆H₄N₃* + H*, by N–H scission", "doubts": ["Some of these results are doubtful; see the notes after them."], "sort": "scission of its N–H bond", "lengths_at_its_top_Å": {"N–H, parting": 1.43}, "bader_charge_of_the_gas's_atoms_at_its_end_e": -0.9, "vibrations": "calculated", "log10_prefactor_per_second_at_250_C": 13.1, "notes_on_the_results": {"doubts": ["By r²SCAN+rVV10 at 250 °C its H could return within a second, so its rate holds only if that H is carried off."]}}, "other_reactions": [{"equation": "benzotriazole → C₆H₅N₃*, with its ring open", "notes_on_the_results": {"doubts": ["At 250 °C its product mostly falls back."]}}, {"equation": "benzotriazole → C₆H₄N₃* + H*, by C–H scission"}]}, "SiOCH": {"cell": "1.45 nm², 109 atoms before the gas, 1×1 k-points and 540 eV", "whole_molecule": {"held_by": "1 hydrogen bond between its N and the face's H and 1 hydrogen bond between its H and the face's O", "shortest_distances_Å": {"its N to the face's H": 1.69, "its H to the face's O": 1.96}, "bader_charge_of_the_bound_molecule_e": 0.05, "binding_energy_eV": {"r²SCAN+rVV10": -0.94, "rev-vdW-DF2": -0.9, "optB88-vdW": -1.05, "HSE06-D3(BJ)": -1.02, "ωB97M-V": -0.94, "spread": "0.15 eV (16%)"}, "vibrations": "calculated", "desorption": {"log10_prefactor_per_second_at_250_C": 17.7, "log10_rate_constant_per_second": {"r²SCAN+rVV10": [7.6, 9.6, 10.9], "rev-vdW-DF2": [8.1, 9.9, 11.2], "optB88-vdW": [6.3, 8.5, 10.0], "HSE06-D3(BJ)": [6.7, 8.8, 10.2], "ωB97M-V": [7.7, 9.6, 10.9], "spread": [1.8, 1.4, 1.2]}}}, "fastest_reaction_by_r²SCAN+rVV10_at_250_C": {"equation": "OH* + benzotriazole → C₆H₄N₃* + H₂O", "sort": "condensation of its N–H with the face's O–H group", "lengths_at_its_top_Å": {"N–H, parting": 1.44, "Si–O, parting": 1.81, "H–O, forming": 1.08, "Si–N, forming": 1.95}, "reaction_energy_with_the_by_product_in_the_gas_eV": {"r²SCAN+rVV10": 0.33, "rev-vdW-DF2": 0.31, "optB88-vdW": 0.18, "HSE06-D3(BJ)": 0.25, "ωB97M-V": 0.31, "spread": "0.15 eV (45%)"}, "desorption_barrier_of_the_by_product_eV": {"r²SCAN+rVV10": 0.31, "rev-vdW-DF2": 0.25, "optB88-vdW": 0.3, "HSE06-D3(BJ)": 0.26, "ωB97M-V": 0.28, "spread": "0.06 eV (19%)"}, "vibrations": "calculated", "log10_prefactor_per_second_at_250_C": 11.6}, "other_reactions": [{"equation": "benzotriazole → C₆H₄N₃* + H*, by N–H scission, opening one of the face's Si–O bonds", "notes_on_the_results": {"doubts": ["At 250 °C its product mostly falls back."]}}]}}, "inhibitor_layers": {"Cu(111)": {"form": "a layer of C₆H₄N₃ from benzotriazole, held by N–Cu bonds (benzotriazole → C₆H₄N₃* + ½ H₂)", "molecules_in_the_cell": 7, "molecules_per_nm2": 4.7, "height_Å": 6.9, "bonds_to_the_face": {"N–Cu": {"for_each_molecule": 2.4, "mean_Å": 2.02}}, "share_of_the_face_hidden_from_above": 0.97, "widest_opening_from_above_Å": 0.7, "widest_opening_with_one_missing_Å": 2.1, "energy_of_adding_the_first_eV": {"r²SCAN+rVV10": -1.03, "rev-vdW-DF2": -0.71, "optB88-vdW": -0.81, "spread": "0.32 eV (31%)"}}, "SiOCH": {"form": "a layer of C₆H₄N₃ from benzotriazole, held by N–Si bonds, in place of some of the face's OH (benzotriazole + OH* → C₆H₄N₃* + H₂O)", "doubts": ["Some of these results are doubtful; see the notes after them."], "molecules_in_the_cell": 1, "molecules_per_nm2": 0.7, "height_Å": 3.7, "bonds_to_the_face": {"N–Si": {"for_each_molecule": 1.0, "mean_Å": 1.77}}, "share_of_the_face_hidden_from_above": 0.22, "widest_opening_from_above_Å": 10.3, "face's_protons_left_in_the_cell": {"O–H": 1}, "energy_of_adding_the_first_eV": {"r²SCAN+rVV10": 0.33, "rev-vdW-DF2": 0.31, "optB88-vdW": 0.18, "HSE06-D3(BJ)": 0.25, "ωB97M-V": 0.31, "spread": "0.15 eV (45%)"}, "notes_on_the_results": {"doubts": ["By r²SCAN+rVV10 this form wouldn't be taken up in 100 s at 100 Pa and then stay for a second, between 100 and 300 °C, so the layer may not form.", "The layer that we call full hides 22% of the face, not counting the face's own groups, and has an opening 10.3 Å wide. Molecules in another form might fill that.", "At 200 °C, with the inhibitor at 100 Pa and what it gives off at 0.1 Pa, this layer's free energy is about 0.2 eV a cell above that of the clean face, by r²SCAN+rVV10 and a lone molecule's thermal terms. So it would fill only with more of the inhibitor, or less of that gas."]}}}, "precursor_on_a_full_layer": {"Cu(111)": {"cell": "1.48 nm², with 199 atoms in the slab and its layer, 2×2 k-points and a cutoff of 540 eV", "not_searched": ["The clean face's reaction Ru(tmm)(CO)₃ → C₇H₅O₃Ru* + H*, by C–H scission wasn't searched here."], "whole_molecule": {"held_by": "no bond or hydrogen bond, going by distances", "shortest_distances_Å": {"its C to an inhibitor's H": 2.68}, "height_of_its_Ru_above_the_undisturbed_layer's_highest_heavy_atom_Å": 3.4, "bader_charge_of_the_bound_molecule_e": -0.01, "binding_energy_eV": {"r²SCAN+rVV10": -0.46, "rev-vdW-DF2": -0.36, "optB88-vdW": -0.56, "spread": "0.20 eV (43%)"}, "vibrations": "estimated", "desorption": {"log10_rate_constant_per_second": {"r²SCAN+rVV10": ["at once", "at once", "at once"], "rev-vdW-DF2": ["at once", "at once", "at once"], "optB88-vdW": [12.2, "at once", "at once"]}}}}, "SiOCH": "It wasn't calculated, since this layer isn't shown to stay at any of these temperatures, by any of the methods."}, "precursor_on_a_layer_with_one_molecule_missing": {"Cu(111)": {"cell": "1.48 nm², with 186 atoms in the slab and its layer, 2×2 k-points and a cutoff of 540 eV", "not_searched": ["The clean face's reaction Ru(tmm)(CO)₃ → C₇H₅O₃Ru* + H*, by C–H scission wasn't searched here.", "The products of scission of its Ru–tmm bond didn't keep their bonds as DFT relaxed them."], "whole_molecule": {"held_by": "no bond or hydrogen bond, going by distances", "shortest_distances_Å": {"its O to an inhibitor's H": 2.63}, "height_of_its_Ru_above_the_undisturbed_layer's_highest_heavy_atom_Å": 2.3, "bader_charge_of_the_bound_molecule_e": -0.03, "binding_energy_eV": {"r²SCAN+rVV10": -0.58, "rev-vdW-DF2": -0.47, "optB88-vdW": -0.74, "spread": "0.27 eV (47%)"}, "vibrations": "estimated", "desorption": {"log10_rate_constant_per_second": {"r²SCAN+rVV10": [12.0, "at once", "at once"], "rev-vdW-DF2": ["at once", "at once", "at once"], "optB88-vdW": [10.1, 11.6, 12.5]}}}, "fastest_reaction_by_r²SCAN+rVV10_at_250_C": {"equation": "[C₆H₄N₃]* + Ru(tmm)(CO)₃ → [C₆H₄N₃]Ru(tmm)(CO)₂* + CO, where the inhibitor's group is in square brackets", "sort": "an attack at a lone pair of the inhibitor's N", "lengths_at_its_top_Å": {"Ru–C, parting": 2.93, "Ru–N, forming": 2.09}, "reaction_energy_with_the_by_product_in_the_gas_eV": {"r²SCAN+rVV10": 1.22, "rev-vdW-DF2": 1.57, "optB88-vdW": 1.33, "spread": "0.35 eV (29%)"}, "desorption_barrier_of_the_by_product_eV": {"r²SCAN+rVV10": 0.95, "rev-vdW-DF2": 0.69, "optB88-vdW": 0.66, "spread": "0.29 eV (31%)"}, "vibrations": "estimated", "log10_prefactor_per_second_at_250_C": 11.0}, "other_reactions": [{"equation": "Ru(tmm)(CO)₃ → Ru(tmm)(CO)₂* + CO*", "doubts": ["Some of these results are doubtful; see the notes after them."], "r²SCAN+rVV10": {"reaction_energy_eV": 1.22}, "notes_on_the_results": {"doubts": ["At 250 °C its product mostly falls back.", "The search moved inhibitors by up to 3.1 Å across the face, and the energies include that. No barrier to those moves was calculated, so the layer may block more than this shows."]}}]}, "SiOCH": "It wasn't calculated, since this layer isn't shown to stay at any of these temperatures, by any of the methods."}, "comparison": {"about": "These are calculated steps on ideal slabs, and no forecast of whether or where a film grows, even where the methods agree. A rule that we built on such steps called 22 of 50 published cases of selective deposition rightly (44%), where always saying “no selectivity” gets 25. What follows comes from the same states as the rates above. The precursor's uptake is how often an empty site gains it for at least a second. Where the bound molecule stays that long, every collision is assumed to count, less any that a calculated saddle before that state turns back. Otherwise it's the collisions times the chance of its likeliest reaction that leaves its central atom there. It has a range where a product can fall back or carry that atom off, or where the whole molecule, if it ignored its neighbours, would fill most sites but leaves within a second, as the further step that uses that state up takes a second or no time. Where r²SCAN+rVV10 has a by-product leave within that second, its calculated exit is the further step, and gives no range. By our own criterion the inhibitor stays where a lone molecule takes the layer's form within 100 s at 100 Pa, and then can't return to the gas within a second. A form that loses an H to a metal, or an acidic one to a bare metallic nitride's N or a metal's adsorbed O (whose hop to the metal is assumed), stays instead unless it's over 0.2 eV uphill in free energy, with that H adsorbed or gone as H₂ at 0.1 Pa, and always where we lack the H's energy. The layer is then taken to be complete, unless heat removes one of its molecules, or takes one over the top of a scission on a metal (other than a β hydrogen's), within a second, which may only thin it, and the precursor then has no rate. Nor has it where a form that wouldn't last crosses such a top, or loses one of two fragments other than H, sooner than it returns to the gas. Otherwise, where no form stays the surface is taken to be clean, though a few molecules may still break there, and where only another form does, whose layer wasn't calculated, the precursor has no rate. A layer is full by our own cut-off on what a further molecule gains, and a missing molecule's site is as it was before the inhibitor came. Further bonds, cross-links and reactions of a molecule's leftover ligands are left out, and only a few sorts of loss were searched. A form that has given off a by-product is assumed not to return, though on a hydroxylated oxide it might, by taking a neighbouring OH's proton.", "the_inhibitor's_fate": {"Cu(111)": {"note": "These leave out its decomposition, which has no calculated rate.", "r²SCAN+rVV10": ["stays unless it decomposes", "stays unless it decomposes", "stays unless it decomposes"], "rev-vdW-DF2": ["stays unless it decomposes", "stays unless it decomposes", "stays unless it decomposes"], "optB88-vdW": ["stays unless it decomposes", "stays unless it decomposes", "stays unless it decomposes"]}, "SiOCH": {"r²SCAN+rVV10": ["reacts too slowly to stay", "reacts too slowly to stay", "reacts too slowly to stay"], "rev-vdW-DF2": ["reacts too slowly to stay", "reacts too slowly to stay", "reacts too slowly to stay"], "optB88-vdW": ["reacts too slowly to stay", "reacts too slowly to stay", "reacts too slowly to stay"], "HSE06-D3(BJ)": ["reacts too slowly to stay", "reacts too slowly to stay", "reacts too slowly to stay"], "ωB97M-V": ["reacts too slowly to stay", "reacts too slowly to stay", "reacts too slowly to stay"]}}, "log10_of_the_precursor's_uptake_on_Cu(111)_over_that_on_SiOCH": {"without the inhibitor": {"r²SCAN+rVV10": [10.9, "8.8 to 10.2", "5.8 to 11.0"], "rev-vdW-DF2": [6.0, "2.7 to 7.3", "0.8 to 8.3"], "optB88-vdW": ["3.1 to 5.0", "0.7 to 5.3", "-1.4 to 6.6"], "spread": [7.8, 8.1, 7.2]}}, "at_250_C": {"the inhibitor": "By r²SCAN+rVV10, on Cu(111) the inhibitor stays unless it decomposes, and on SiOCH it reacts too slowly to stay. On Cu(111) the layer's form lasts only if the H that it loses is carried off. On Cu(111) no rate is given for the layer's loss by heat or H₂.", "without the inhibitor": "By r²SCAN+rVV10, on Cu(111) the precursor is taken up by reacting (Ru(tmm)(CO)₃ → Ru(tmm)(CO)₂* + CO*), at very roughly 10^3 s⁻¹, or at about 10^4 s⁻¹ if the product of another path (Ru(tmm)(CO)₃ → Ru(CO)₃* + tmm*), which can fall back, is used up at once. On Cu(111) the top is approximate, so the rate is rough. On SiOCH the precursor is taken up by reacting (O–H* + Ru(tmm)(CO)₃ → O–Ru(CO)₃(tmm·H)*), at about 10^-6 s⁻¹. On SiOCH that reaction may have an easier way than the one that is given, so the rate may be too low. Its calculated uptake is at least tenfold faster on Cu(111) by r²SCAN+rVV10 and rev-vdW-DF2, but left undecided between the two by optB88-vdW."}}, "run_times": {"about": "Measured hours of all the calculations that this pair draws on, most of which other records share. A card is a GPU.", "programs": ["dft", "dft", "PET-MAD-S 1.6.0", "dft-python", "simple-dftd3 1.7"], "r²SCAN+rVV10": {"core_hours": 1525.8, "card_hours": 0.31}, "rev-vdW-DF2": {"core_hours": 240.45}, "optB88-vdW": {"core_hours": 246.1}, "HSE06-D3(BJ)": {"core_hours": 2.09, "card_hours": 0.11}, "ωB97M-V": {"core_hours": 5.22, "card_hours": 0.23}, "searches, and other runs": {"core_hours": 925.85, "card_hours": 0.26}}}